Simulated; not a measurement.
{"material": "amorphous AlN on Ga₂AsP", "family": "amorphous insulators on silicon, germanium and other cubic channels", "design": {"channel": "Ga2AsP", "host": "Al", "guest": null, "share": 0.2, "nitrogen": 1}, "what": "band alignment of amorphous AlN and Ga₂AsP(001), as the mean of 9 stacks", "method": "A stack is periodic, with two abrupt interfaces on Ga₂AsP(001), and has no native oxide, interlayer or hydrogen. No fixed charge is added. Both of the channel's faces end in Ga. The insulator has just enough extra anions to take the electrons of the faces' cut bonds. The channel is an unstrained, ordered cell of eight atoms, and not a random alloy. The insulator was melted and quenched between the faces by the learned potential PET-MAD, with every mass set to 25 u, under restraints that keep the channel whole, its back bonds free of anions, the anions apart and the film unpolarised. Then r²SCAN relaxed it for up to about eight steps at one k-point, with the channel's inner planes held, and lined up the two sides by the potentials at their atoms. The insulator's edges are medians over 6 cells of the glass alone, which PET-MAD quenched and r²SCAN relaxed. They are from PBE0 with 1/ε∞ of exact exchange, in one snapshot of PET-MAD's zero-point and 300 K vibrations. The channel's edges are HSE06's at r²SCAN's lattice, with the valence edge raised as spin–orbit coupling raises r²SCAN's. The code is our DFT code, but for the channel's lattice and spin–orbit shift and the glass's ε∞, which are VASP's. VASP is version 6.6.1, in our patched build r9 for the channel, and our patched build r10 for the permittivity. Stacks and cells of the glass are tested by their structures, with limits of our own, and those that fail are left out of the means. A stack fails if no chain of bonds leads through its insulator, if it holds a molecule of N₂, or if it partly crystallised. A cell of the glass fails for either of the last two reasons, and also counts as partly crystallised if neighbouring cations' bond-order vectors q₆ overlap by over 0.5 on average. One with a bond between two anions is also run in r²SCAN on 2×2×2 k-points, and fails unless it has a gap of at least 0.5 eV there. Any that fail several tests are counted under only one. The method's own check against measurements was made without these tests. PET-MAD gives forces in two ways, as the gradient of its energy and by a quicker direct prediction, which needn't agree with it. The glass alone was quenched with the gradient. The stacks, and the glasses in the method's own check against measurements, were quenched with the direct forces. On average, the middles of the stacks' films are 95% as dense as the glass. In 1 of the 9 stacks that count, the film has a bond between two anions. The optical permittivity is from r²SCAN in VASP.", "check_against_measurements": {"summary": "This method failed its check, against internal photoemission from one group on 12 channels and photoemission from seven groups on silicon. Between channels, a change in the insulator's conduction edge over the channel's valence edge was 0.68 eV off (root mean square), where 0.5 was allowed and predicting no change gives 0.70. A change of insulator was 0.69 eV off for electrons, against 0.64, and 0.87 for holes, against 0.92. Without silica, both were about twice as far off as predicting no change. Against internal photoemission, the conduction edges of insulators other than silica lay 0.5 eV too low on silicon, on average, and 0.5 eV too high on germanium. Barriers for holes were 0.7 eV too high on average, and Al₂O₃'s and HfO₂'s on silicon 0.9 to 2.3 eV too high. Nine of the alloy channels weren't compared, SiGe among them. The channel's gap, which the barrier for electrons subtracts, is unchecked, as are the density, the permittivity and the bonds.", "properties": {}}, "caveats": ["The potential feels no long-range field, and it sets where the ions near the interface end up, and so the interface's dipole. Melting eight pairs again in r²SCAN moved their mean barriers by up to 0.7 eV, and the standard errors leave that out.", "A stack has a gap if r²SCAN gives it over 0.3 eV at its one k-point. The others are averaged in, and the mean is unsound if they are the majority.", "By our own rule, a cell is partly crystallised if its cations' strongest Bragg peak is over half a perfect crystal's. Glassy ones have 0.15 to 0.4 of it, and some lie between.", "The hybrid's gaps of these glasses can miss those of real films by about 2 eV either way. Silica's is 9.9 eV against a measured 8.9 (Afanas'ev and Stesmans, 2000)."], "percent_of_stacks_with_a_gap": 88.889, "channel_gap_ev": 1.815, "values": {"electron_barrier_ev": 0.489, "hole_barrier_ev": 1.401, "insulator_gap_ev": 3.704, "density_g_cm3": 2.978, "optical_permittivity": 4.407}, "standard_errors_of_sampling": {"electron_barrier_ev": 0.154, "hole_barrier_ev": 0.128, "insulator_gap_ev": 0.093, "density_g_cm3": 0.036, "optical_permittivity": 0.029}, "standard_deviation_between_stacks_ev": 0.382, "with_the_glass_edges_from": {"r2scan": {"electron_barrier_ev": 0.273, "hole_barrier_ev": 0.571}, "hse06": {"electron_barrier_ev": 0.347, "hole_barrier_ev": 1.23}, "dielectric_dependent_pbe0_at_rest": {"electron_barrier_ev": 0.621, "hole_barrier_ev": 1.49}}, "tests_of_the_structures": {"stacks": {"calculated": 10, "passed": 9, "partly_crystallised": 1}, "cells_of_the_glass": {"calculated": 6, "passed": 6}}, "definitions": "The barrier for holes is the channel's valence edge less the insulator's, and that for electrons is the insulator's conduction edge less the channel's. By our own rule, the glass's valence edge passes over one filled level for every 20 anions, which in oxides usually puts it 0.2 to 0.7 eV under the highest, and with nitrogen can put it further. Its conduction edge passes over up to as many empty levels that are spread over fewer than ten atoms.", "run_times": ["r²SCAN and HSE06 on the channel's crystal in our DFT code (8 atoms): 49 s on 16 vCPUs (AMD EPYC).", "melt and quench of the insulator on the channel with PET-MAD, 10 runs (274 atoms): 700 to 1,284 s each on 16 vCPUs (AMD EPYC, Intel Xeon).", "r²SCAN relaxation of the stack in our DFT code, 10 runs (274 atoms): 188 to 434 s each on 16 vCPUs (AMD EPYC, Intel Xeon).", "melt, quench and vibrations of the glass with PET-MAD, on its energy's gradient, 6 runs (142 atoms): 4,654 to 4,740 s each on 4 vCPUs (AMD EPYC).", "r²SCAN relaxation of the glass in our DFT code, 6 runs (142 atoms): 60 to 143 s each on 16 vCPUs (AMD EPYC, Intel Xeon).", "levels of the glass in our DFT code, once with HSE06 and twice with dielectric-dependent PBE0, 6 runs (142 atoms): 159 to 272 s each on 16 vCPUs (AMD EPYC, Intel Xeon)."]}